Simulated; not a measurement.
{"formula": "Sr2CaWO6", "space_group": "P2_1/c", "property": "point defect", "of": {"defect": "Ca on Sr's site"}, "method": {"name": "HSE06 supercell at one k-point, with the atoms held where r²SCAN left them after a search in PBEsol, and corrected for its size", "program": "VASP 6.6.1, with our DFT code for the band gap and the permittivities, and pydefect 0.10.1 for the correction"}, "notes": ["Charges from +2 to −2 were calculated, in a supercell of 80 atoms whose images lie 11.5 Å apart. There, at one mean-value k-point, away from Γ, VASP relaxed 16 defect structures with PBEsol, and then, with r²SCAN, the best at each charge that the defect held. A relaxation stops, often at its first step in the second functional, once it is predicted to gain under 4 meV more in the first or 8 meV in the second, and that gain is counted. One that runs out of steps may have up to 50 meV left. The size correction (after Kumagai and Oba) uses a static permittivity of 19 to 21 by axis.", "An electron that might trap itself beside it wasn't sought. This Ca has no valence electron left to give once the defect's charge is 0, so at +2 the further holes are on the host's atoms. Only the nearest neighbours are listed, so longer bonds may be left out.", "In such a compound of W, HSE06's gap may be too wide as well as too narrow, and the levels' depths err with it.", "The remaining notes are on the crystal's structure and ground state.", "In a wide-gap oxide of Ti, V, Nb, Ta, Mo or W, the gap in r²SCAN is typically 0 to 15% below the measured edge of absorption, by our tests."], "caution": "Some of these results are doubtful; see the notes after them.", "structure": {"cell": {"a": 5.759, "b": 5.876, "c": 10.026, "beta": 125.22}, "sites": [["Sr", "4e", 0.2391, 0.0426, 0.7485], ["Ca", "2a", 0, 0, 0], ["W", "2d", 0.5, 0, 0.5], ["O", "4e", 0.1918, 0.1874, 0.4602], ["O", "4e", 0.2691, 0.7325, 0.4524], ["O", "4e", 0.3557, 0.0271, 0.2733]], "relaxed_in": "r²SCAN", "starting_structure": "a measured one from the Crystallography Open Database"}, "values": {"host_band_gap_eV": 4.63, "stable_charges": null, "transition_levels": [{"charges": "+2/0", "above_valence_band_eV": null, "below_conduction_band_eV": null}]}, "ground_state": {"method": "r²SCAN", "program": "our DFT code", "energy_above_hull_meV_per_atom": 0, "magnetic_order": "none"}, "notes_on_the_results": {"notes": ["VASP then ran HSE06 on three of the defect's structures and on the perfect cell, with the atoms held. Those are the states that were stable in r²SCAN or might become so, and the hybrid hasn't tested any other charge. The valence-band top is the perfect cell's highest level, moved by r²SCAN's step from its k-point to the true top, and the gap of 4.6 eV is HSE06's by our DFT code. These values leave out spin–orbit coupling, which narrows the ground state's gap by 0.04 eV.", "The study in r²SCAN has these doubts. A hole traps itself beside it by 0.97 eV, and in the perfect crystal by 0.88 eV, so the defect hardly binds it, and the energy and levels at a charge of +1 aren't counted. Whether a charge more positive than 0 is stable isn't known, since that turns on an energy that this method can't give. The hybrid ran only on its structures, so a level beside a charge of +1 isn't settled here either.", "As the Fermi level rises through the gap, the defect's charge seems to go from +2 to 0. (+2/0) isn't settled, and came out 0.77 eV above the valence-band top and 3.85 eV below the conduction-band bottom. It takes more than one electron at once, but there the charge +1 lies 0.10 eV higher, so near that a negative U isn't shown. No negative state was found to be stable in the gap.", "Counting from the valence-band top, the study from r²SCAN's energies, in the same gap, has (+2/+1) unsettled at 0.31 eV; (+1/0) at 0.97 eV. That study's energy at a charge of +1 isn't plain r²SCAN's, whose self-interaction tends to spread a carrier. The trapped hole's energy is taken from its orbital, as calculated in the same structure without that carrier. Not all of that study's levels are settled.", "At a charge of 0, it has 8 O at 2.40 to 2.93 Å, where Sr had 8 O at 2.50 to 2.91 Å. At a charge of +2, it has 9 O at 2.37 to 3.07 Å, where Sr had 8 O at 2.50 to 2.91 Å, and lies 0.4 Å off the site, and 2 O atoms have moved 0.7 to 0.8 Å towards the defect's site, and two O have formed a bond of 1.52 Å.", "With self-interaction taken out, the study in r²SCAN traps a hole 0.97 eV from the valence-band top, at a charge of +1. Methods can differ by half an eV or more on such a carrier, even on one structure."], "on_the_method": {"known_error": "This sort of defect wasn't checked systematically, but donors' levels deeper than 0.1 eV were 0.3 eV from measured ones on average, and anion vacancies' 0.5 eV."}}, "run_times": {"this_property": ["Our DFT code, r²SCAN single point (20 atoms, 36 k-points): 10 s on 4 vCPUs (Intel Xeon).", "Our DFT code, HSE06 single point with band energies (20 atoms, 24 k-points, bands at 5 k-points): 2.0 min on 16 vCPUs (AMD EPYC).", "Our DFT code, r²SCAN single point with band energies (20 atoms, 64 k-points, bands at 4 k-points): 17 s on 4 vCPUs (AMD EPYC).", "Our DFT code, r²SCAN DFPT Γ-point phonons, permittivity and Born charges with their ground state (20 atoms, 36 k-points, further k-points of its own for the field's response): 57 s on 16 vCPUs (AMD EPYC).", "pydefect, finite-size charge corrections, 25 runs: 2 to 4 s each on 4 vCPUs (AMD EPYC), summing to 75 s.", "Its runs, timed or not, include those on the perfect crystal, and the semilocal search for the defect's structures."]}}